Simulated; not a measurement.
{"formula": "Ag4(SO4)Te", "space_group": "P2_13", "property": "lattice thermal conductivity", "of": {"temperature_K": 300}, "method": {"name": "the phonons' Boltzmann equation with three-phonon, four-phonon and isotope scattering, and wave-like tunnelling between branches, on forces from r²SCAN", "program": "The DFT code, phono3py 4.13 and FourPhonon 1.3, with our own scripts for the force constants", "known_error": "In our tests near 300 K, some in PBEsol, crystals that were too anharmonic for this method or had imaginary modes came out at 0.3 to 4 times the measured value."}, "notes": ["The crystal is taken as perfectly ordered, and any mixing of its elements on one kind of site, as in a solid solution, would usually lower the conductivity, and greatly if their masses differ widely.", "An element's sites are numbered in the order in which the structure lists them.", "Wavevectors q are in the reciprocal axes of the conventional cell.", "The values leave out spin–orbit coupling.", "The remaining notes are on the crystal's structure and ground state.", "r²SCAN puts Cu's and Ag's filled d levels too high, so such a compound's gap is typically 0.8 to 1.5 eV too narrow, and can close."], "caution": "Some of these results are doubtful; see the notes after them.", "structure": {"cell": {"a": 8.741}, "sites": [["Ag", "4a", -0.0093, -0.0093, -0.0093], ["Ag", "12b", 0.0256, 0.0976, 0.2919], ["Te", "4a", 0.6791, 0.6791, 0.6791], ["S", "4a", 0.3737, 0.3737, 0.3737], ["O", "4a", 0.2769, 0.2769, 0.2769], ["O", "12b", 0.0395, 0.5127, 0.7799]], "relaxed_in": "r²SCAN", "starting_structure": "a calculated one from the Materials Project"}, "values": {"conductivity_W_per_m_K": null}, "ground_state": {"method": "r²SCAN", "program": "dft", "energy_above_hull_meV_per_atom": 0, "magnetic_order": "none"}, "notes_on_the_results": {"notes": ["The conductivity isn't settled, since the calculation gives its phonons a mean width of 13.4% of their frequencies, which is too wide for the method, whose limit is 8%. That width may be the method's error, since the crystal has stiff bonds, with phonons up to 1140 cm⁻¹, and where such bonds swing, as in a molecular ion, this method can overstate four-phonon scattering. Without four-phonon scattering, whose calculated rates are unsure once they are so high, the mean width would be 7.0%. The fitted force constants give no imaginary phonon.", "The solution itself came to 0.45 W/(m K), as a mean over directions. That and the figures below may be far off, and count as no values. In our tests, crystals that were too anharmonic mostly came out at 0.4 to 0.9 times their measured conductivities, but CuI at 4 times. The force constants were fitted to the forces in 36 randomly displaced supercells, with Born charges found by perturbation theory with r²SCAN.", "The heat capacity is 2.00 MJ/(m³ K). In displacements as large as classical thermal motion's, the cubic forces are 16% of the harmonic ones. The strongest bonds set that figure, which says little of a loosely held atom. Over all the modes, most of which carry little heat, the phonons' widths are on average 13.4% of their frequencies, and would be 7.0% without four-phonon scattering. Four-phonon collisions make 32% of the scattering of those that carry the heat.", "Half of the heat is carried by phonons below 17 cm⁻¹, and nine tenths below 70, in a spectrum that reaches 1140 and whose widest gap runs from 610 to 955. Half is carried by free paths of over 6.3 nm, in modes that hold 0.35% of the heat capacity. Half is carried by phonons that are faster than 1.2 km/s, and half by those that live longer than 5.6 ps. These medians follow whichever modes still carry the heat, so more scattering can raise them.", "By frequency, in steps of 20 cm⁻¹ from zero, the shares of the heat are 52, 27, 8, 6, 2 and 1%, with 4% above 120. By branch, counted from the lowest at each wavevector, the first 6 carry 36, 29, 6, 1, 1 and 2%, and the other 114 together 25%.", "These are the 8 modes with the largest shares of the heat on this mesh of 125 wavevectors, each with its number of equivalent wavevectors, its frequency, speed and lifetime, and their joint share: branch 1 at q = (1/5, 0, 0), ×6, 11 cm⁻¹, 1.5 km/s, 18 ps, 18.8%; branch 2 at q = (1/5, 0, 0), ×6, 12 cm⁻¹, 1.4 km/s, 16 ps, 15.9%; branch 1 at q = (1/5, 1/5, 0), ×12, 15 cm⁻¹, 1.2 km/s, 6.4 ps, 7.7%; branch 2 at q = (1/5, 1/5, 0), ×12, 17 cm⁻¹, 1.2 km/s, 5.8 ps, 7.2%; branch 3 at q = (1/5, 0, 0), ×6, 21 cm⁻¹, 1.6 km/s, 3.7 ps, 4.3%; branch 1 at q = (2/5, 0, 0), ×6, 21 cm⁻¹, 1.3 km/s, 5.7 ps, 3.1%; branch 1 at q = (1/5, 1/5, 1/5), ×8, 18 cm⁻¹, 1.1 km/s, 4.7 ps, 2.6%; branch 2 at q = (2/5, 0, 0), ×6, 22 cm⁻¹, 1.3 km/s, 4.0 ps, 2.3%. The modes nearest Γ also stand for the longer waves that the mesh misses, so their shares, and those of the lowest frequencies, depend on the mesh. The four-phonon rates are sampled at random, so the lifetime and share of a mode that is scattered mostly that way can be far off.", "It would be 15% higher without four-phonon scattering, the same with one isotope of each element, and the same by relaxation times, which treat every collision as resisting the flow. Tunnelling between modes gives 74% of it, or 0.33 W/(m K), which is left out of the shares of the heat above. Our own correction for the longest sound waves, which phono3py's mesh samples poorly, gives 6% of the conductivity. In grains of 100 nm, whose walls scatter every phonon, it is 0.44 W/(m K), or 98% as much. Of the heat in those grains, tunnelling aside, half is carried below 21 cm⁻¹ and nine tenths below 72, and the lowest three branches carry 67%. Tunnelling isn't calculated again for the mean values without four-phonon scattering, with one isotope of each element and in grains, but is held at 0.33 W/(m K).", "By the fitted force constants, the lowest optical mode at Γ is 29 cm⁻¹, with 91% of its kinetic energy on Ag (69% on Ag2 and 21% on Ag1); and the lowest mode of the waves that double the cell, at X, is 26 cm⁻¹, moving the atoms mostly across the wavevector, with 68% of its kinetic energy on Ag (55% on Ag2 and 13% on Ag1) and 22% on Te. Under 40 cm⁻¹ the fit can be off by tens of cm⁻¹, and can hide a weak instability.", "At 300 K its phonons are strongly damped. Heat then also shifts their frequencies, which is left out, and can change the value by a third or more. The widths and the four-phonon share may be too high, and the conductivity too low, since the crystal has stiff bonds, with phonons up to 1140 cm⁻¹, and where such bonds swing, as in a molecular ion, this method can overstate four-phonon scattering.", "A separate calculation of its harmonic spectrum, by frozen waves, found no imaginary mode at its own wavevectors.", "The remaining notes are on the crystal's structure and ground state.", "The crystal's relaxation moved far from the starting structure."]}, "run_times": {"this_property": ["Drawing of randomly displaced supercells: 3 s on 4 vCPUs (Intel Xeon).", "r²SCAN single point, 40 runs: from 26 s (160 atoms, 2 k-points) to 2.2 min (200 atoms, 2×2×2 k-mesh) on 16 vCPUs (AMD EPYC), summing to 48 min.", "r²SCAN DFPT permittivity and Born charges with their ground state (40 atoms, 32 k-points, further k-points of its own for the field's response): 2.0 min on 16 vCPUs (AMD EPYC).", "phono3py and FourPhonon, phonon Boltzmann transport with three-phonon scattering and randomly sampled four-phonon processes, after a fit of force constants to given forces (40 atoms, 125 three-phonon q-points): 3.8 min on 16 vCPUs (AMD EPYC).", "Together these used 14 vCPU-hours."]}}